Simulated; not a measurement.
{"formula": "La21Fe8Sn7C12", "space_group": "Fm-3m", "property": "magnetic ground state among collinear orders", "method": {"name": "r²SCAN", "program": "dft", "known_error": "On metals of V to Ni other than oxides and halides in our tests, it told rightly whether a magnet has a net moment or is an antiferromagnet in 82 of 96, made strong magnets' net moments 14% too large on average, and gave moments to 13 of 22 that have no magnetic order. Its competing phases and elements may have used any of our builds. Put on one zero, their energies agreed within 0.13 meV per atom in nine of ten, but about one magnetic run in fifty ended in another state."}, "notes": ["The moments are spins alone, and a site's is that within a sphere whose radius is about 0.4 of its atom's shortest bond.", "The values with spin–orbit coupling rest on a further run, with no atom moved and the spins started along c. All the others leave it out.", "Plain r²SCAN's moments in the antiferromagnetic metals that we tested were about right where the measured ones are large, but 1 to 2 μB too high where those are about 2 μB or less. Plain r²SCAN also gives moments, small or large, to many metals that have no magnetic order."], "caution": "Some of these results are doubtful; see the notes after them.", "values": {"magnetic_order": "antiferromagnetic", "kind_of_order_is_decided_in_this_method": true, "net_moment_μB_per_formula_unit": 0.0, "site_moments_μB": {"Fe": [1.79, -1.79], "C": [0.12, -0.12, 0.0]}, "with_spin_orbit": {"sizes_of_spin_moments_μB": {"Fe": 1.79}}, "without_it_on_the_same_k_points": {"sizes_of_spin_moments_μB": {"Fe": 1.79}}, "list_of_orders": [{"order": "the ground state's order (spins opposed in 2/3 of the Fe–Fe pairs at 2.53 Å and all at 6.46 Å)", "energy_meV_per_magnetic_atom": -56}, {"order": "spins opposed in 2/3 of the Fe–Fe pairs at 2.53 Å and 1/3 at 6.46 Å", "energy_meV_per_magnetic_atom": -48}, {"order": "spins opposed in 2/3 of the Fe–Fe pairs at 2.53 Å and 2/3 at 6.46 Å", "energy_meV_per_magnetic_atom": -46}, {"order": "spins opposed in 2/3 of the Fe–Fe pairs at 2.53 Å and none at 6.46 Å", "energy_meV_per_magnetic_atom": -45}, {"order": "parallel spins (0.9 μB on Fe)", "energy_meV_per_magnetic_atom": 0}]}, "structure": {"cell": {"a": 16.553}, "sites": [["La", "4a", 0, 0, 0], ["La", "32f", 0.1354, 0.1354, 0.1354], ["La", "48i", 0.5, 0.1688, 0.1688], ["Fe", "32f", 0.3055, 0.3055, 0.3055], ["Sn", "4b", 0.5, 0.5, 0.5], ["Sn", "24e", 0.2092, 0, 0], ["C", "48g", 0.1097, 0.25, 0.25]], "relaxed_in": "r²SCAN", "starting_structure": "a measured one from the Crystallography Open Database"}, "ground_state": {"method": "r²SCAN", "program": "dft", "energy_above_hull_meV_per_atom": 0}, "notes_on_the_results": {"notes": ["By their coarse meshes of k-points, the list's energies can be several meV off.", "Spins are opposed in 2/3 of the Fe–Fe pairs at 2.60 Å.", "This is the lowest state found from 27 collinear starts. The list's distances and energies, per Fe, are from rougher runs with fewer k-points, on the structure relaxed from parallel spins. With the two compared states relaxed and with the full k-points, this state lies 81 meV per Fe below parallel spins. The list leaves out further states, from −43 up.", "In its magnetic order, a distortion shifts atoms by up to 0.02 Å, which is averaged out in the structure that is given."]}}